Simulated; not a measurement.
{"formula": "Ca3BiP", "space_group": "Pnma", "property": "shifts of the vibrations at Γ with pressure", "method": {"name": "harmonic modes at Γ, from force constants by displacements in r²SCAN+rVV10, in cells with 2% less and more volume, with the shape and atoms relaxed", "program": "The DFT code, with our own scripts for the modes and their slopes", "known_error": "In our tests on 14 insulators without moments, half of 62 measured slopes, all under 10 cm⁻¹ per GPa, were met within 0.4, and nine in ten within 1.1."}, "notes": ["A Grüneisen parameter is −d ln ν/d ln V, and a slope is that times the frequency over the bulk modulus, both at zero pressure and 0 K.", "Under 50 cm⁻¹ neither a Grüneisen parameter nor a slope counts as a value, since a small error in the forces can change them much.", "In our tests, two codes' Grüneisen parameters differed by up to 0.15 for lines above 170 cm⁻¹, and mostly by up to 0.4 for those from 90 to 150, and none under 90 was compared. For a line near 90 cm⁻¹ that pressure softens fast, they were −5.9 and −4.4.", "Polar modes are taken at their transverse frequencies.", "The vibrations are calculated without spin–orbit coupling, which can shift them with such heavy atoms.", "The remaining notes are on the crystal's structure and ground state.", "Without spin–orbit coupling, the gap in r²SCAN+rVV10 of a compound of Pb, Bi or Po can be far wider than the real one, as it is in PbTe and Bi₂Te₃.", "With spin–orbit coupling a gap in r²SCAN+rVV10 is usually too narrow, so it needn't be nearer the real one than the gap without."], "values": {"highest_mode_slope_cm-1_per_GPa": 13.0, "highest_mode_gruneisen_parameter": 1.71, "least_gruneisen_parameter_of_modes_from_50_cm-1": 0.1, "modes": [{"frequency_cm-1": 39, "symmetry": "Au", "allowed_in": "neither Raman nor infrared", "gruneisen_parameter": null, "slope_cm-1_per_GPa": null, "kinetic_energy_and_motion": "Bi 79%, Ca 19%"}, {"frequency_cm-1": 49, "symmetry": "Ag", "allowed_in": "Raman", "gruneisen_parameter": null, "slope_cm-1_per_GPa": null, "kinetic_energy_and_motion": "Bi 91%"}, {"frequency_cm-1": 52, "symmetry": "B2g", "allowed_in": "Raman", "gruneisen_parameter": 0.9, "slope_cm-1_per_GPa": 1.1, "kinetic_energy_and_motion": "Bi 93%"}, {"frequency_cm-1": 53, "symmetry": "B3u", "allowed_in": "infrared", "gruneisen_parameter": 0.7, "slope_cm-1_per_GPa": 0.9, "kinetic_energy_and_motion": "Bi 85%"}, {"frequency_cm-1": 54, "symmetry": "B1u", "allowed_in": "infrared", "gruneisen_parameter": 0.2, "slope_cm-1_per_GPa": 0.3, "kinetic_energy_and_motion": "Bi 82%, Ca 16%"}, {"frequency_cm-1": 55, "symmetry": "B1g", "allowed_in": "Raman", "gruneisen_parameter": 1.5, "slope_cm-1_per_GPa": 2.0, "kinetic_energy_and_motion": "Bi 88%"}, {"frequency_cm-1": 59, "symmetry": "B3g", "allowed_in": "Raman", "gruneisen_parameter": 1.9, "slope_cm-1_per_GPa": 2.8, "kinetic_energy_and_motion": "Bi 94%"}, {"frequency_cm-1": 62, "symmetry": "B2u", "allowed_in": "infrared", "gruneisen_parameter": 3.1, "slope_cm-1_per_GPa": 4.6, "kinetic_energy_and_motion": "Ca 72%, Bi 23%"}, {"frequency_cm-1": 62, "symmetry": "Ag", "allowed_in": "Raman", "gruneisen_parameter": 2.0, "slope_cm-1_per_GPa": 3.0, "kinetic_energy_and_motion": "Bi 51%, Ca 49%"}, {"frequency_cm-1": 74, "symmetry": "B2g", "allowed_in": "Raman", "gruneisen_parameter": 0.9, "slope_cm-1_per_GPa": 1.6, "kinetic_energy_and_motion": "Bi 93%"}, {"frequency_cm-1": 74, "symmetry": "Au", "allowed_in": "neither Raman nor infrared", "gruneisen_parameter": 1.4, "slope_cm-1_per_GPa": 2.6, "kinetic_energy_and_motion": "Ca 80%, Bi 15%"}, {"frequency_cm-1": 77, "symmetry": "B1g", "allowed_in": "Raman", "gruneisen_parameter": 2.0, "slope_cm-1_per_GPa": 3.7, "kinetic_energy_and_motion": "Ca 99%"}, {"frequency_cm-1": 82, "symmetry": "Ag", "allowed_in": "Raman", "gruneisen_parameter": 1.0, "slope_cm-1_per_GPa": 1.9, "kinetic_energy_and_motion": "Ca 54%, Bi 46%"}, {"frequency_cm-1": 83, "symmetry": "B1u", "allowed_in": "infrared", "gruneisen_parameter": 1.6, "slope_cm-1_per_GPa": 3.3, "kinetic_energy_and_motion": "Ca 66%, Bi 28%"}, {"frequency_cm-1": 94, "symmetry": "B3u", "allowed_in": "infrared", "gruneisen_parameter": 1.1, "slope_cm-1_per_GPa": 2.6, "kinetic_energy_and_motion": "Ca 55%, Bi 37%"}, {"frequency_cm-1": 96, "symmetry": "B2g", "allowed_in": "Raman", "gruneisen_parameter": 1.0, "slope_cm-1_per_GPa": 2.3, "kinetic_energy_and_motion": "Ca 95%"}, {"frequency_cm-1": 100, "symmetry": "B2u", "allowed_in": "infrared", "gruneisen_parameter": 1.1, "slope_cm-1_per_GPa": 2.6, "kinetic_energy_and_motion": "Ca 57%, P 28%, Bi 15%"}, {"frequency_cm-1": 100, "symmetry": "B3g", "allowed_in": "Raman", "gruneisen_parameter": 1.4, "slope_cm-1_per_GPa": 3.5, "kinetic_energy_and_motion": "Ca 95%"}, {"frequency_cm-1": 108, "symmetry": "B1u", "allowed_in": "infrared", "gruneisen_parameter": 0.6, "slope_cm-1_per_GPa": 1.5, "kinetic_energy_and_motion": "Ca 82%"}, {"frequency_cm-1": 110, "symmetry": "Au", "allowed_in": "neither Raman nor infrared", "gruneisen_parameter": 0.8, "slope_cm-1_per_GPa": 2.1, "kinetic_energy_and_motion": "Ca 73%, P 23%"}, {"frequency_cm-1": 111, "symmetry": "Ag", "allowed_in": "Raman", "gruneisen_parameter": 0.9, "slope_cm-1_per_GPa": 2.5, "kinetic_energy_and_motion": "Ca 99%"}, {"frequency_cm-1": 113, "symmetry": "B3u", "allowed_in": "infrared", "gruneisen_parameter": 0.8, "slope_cm-1_per_GPa": 2.3, "kinetic_energy_and_motion": "Ca 96%"}, {"frequency_cm-1": 118, "symmetry": "Au", "allowed_in": "neither Raman nor infrared", "gruneisen_parameter": 0.1, "slope_cm-1_per_GPa": 0.2, "kinetic_energy_and_motion": "Ca 61%, P 38%"}, {"frequency_cm-1": 123, "symmetry": "B3u", "allowed_in": "infrared", "gruneisen_parameter": 0.8, "slope_cm-1_per_GPa": 2.4, "kinetic_energy_and_motion": "Ca 68%, P 23%"}, {"frequency_cm-1": 131, "symmetry": "B1u", "allowed_in": "infrared", "gruneisen_parameter": 0.9, "slope_cm-1_per_GPa": 2.9, "kinetic_energy_and_motion": "Ca 75%, Bi 16%"}, {"frequency_cm-1": 137, "symmetry": "B2u", "allowed_in": "infrared", "gruneisen_parameter": 0.2, "slope_cm-1_per_GPa": 0.8, "kinetic_energy_and_motion": "Ca 69%, P 29%"}, {"frequency_cm-1": 138, "symmetry": "B2g", "allowed_in": "Raman", "gruneisen_parameter": 1.2, "slope_cm-1_per_GPa": 4.0, "kinetic_energy_and_motion": "Ca 96%"}, {"frequency_cm-1": 143, "symmetry": "B1g", "allowed_in": "Raman", "gruneisen_parameter": 1.5, "slope_cm-1_per_GPa": 5.1, "kinetic_energy_and_motion": "Ca 90%"}, {"frequency_cm-1": 154, "symmetry": "Ag", "allowed_in": "Raman", "gruneisen_parameter": 1.4, "slope_cm-1_per_GPa": 5.3, "kinetic_energy_and_motion": "Ca 90%"}, {"frequency_cm-1": 159, "symmetry": "B1u", "allowed_in": "infrared", "gruneisen_parameter": 1.2, "slope_cm-1_per_GPa": 4.6, "kinetic_energy_and_motion": "Ca 91%"}, {"frequency_cm-1": 159, "symmetry": "Au", "allowed_in": "neither Raman nor infrared", "gruneisen_parameter": 0.7, "slope_cm-1_per_GPa": 2.8, "kinetic_energy_and_motion": "Ca 78%, P 20%"}, {"frequency_cm-1": 160, "symmetry": "B3u", "allowed_in": "infrared", "gruneisen_parameter": 1.1, "slope_cm-1_per_GPa": 4.4, "kinetic_energy_and_motion": "Ca 91%"}, {"frequency_cm-1": 160, "symmetry": "B2u", "allowed_in": "infrared", "gruneisen_parameter": 0.8, "slope_cm-1_per_GPa": 2.9, "kinetic_energy_and_motion": "Ca 81%, P 18%"}, {"frequency_cm-1": 162, "symmetry": "B3u", "allowed_in": "infrared", "gruneisen_parameter": 1.2, "slope_cm-1_per_GPa": 4.8, "kinetic_energy_and_motion": "Ca 80%"}, {"frequency_cm-1": 165, "symmetry": "B1u", "allowed_in": "infrared", "gruneisen_parameter": 0.6, "slope_cm-1_per_GPa": 2.3, "kinetic_energy_and_motion": "Ca 81%, P 16%"}, {"frequency_cm-1": 166, "symmetry": "B3g", "allowed_in": "Raman", "gruneisen_parameter": 1.5, "slope_cm-1_per_GPa": 6.0, "kinetic_energy_and_motion": "Ca 99%"}, {"frequency_cm-1": 170, "symmetry": "Ag", "allowed_in": "Raman", "gruneisen_parameter": 1.35, "slope_cm-1_per_GPa": 5.5, "kinetic_energy_and_motion": "Ca 99%"}, {"frequency_cm-1": 174, "symmetry": "B2g", "allowed_in": "Raman", "gruneisen_parameter": 1.36, "slope_cm-1_per_GPa": 5.7, "kinetic_energy_and_motion": "Ca 96%"}, {"frequency_cm-1": 203, "symmetry": "B1g", "allowed_in": "Raman", "gruneisen_parameter": 1.82, "slope_cm-1_per_GPa": 8.9, "kinetic_energy_and_motion": "Ca 100%; stretches Ca–P"}, {"frequency_cm-1": 204, "symmetry": "Ag", "allowed_in": "Raman", "gruneisen_parameter": 1.81, "slope_cm-1_per_GPa": 8.9, "kinetic_energy_and_motion": "Ca 100%; stretches Ca–P"}, {"frequency_cm-1": 205, "symmetry": "B2g", "allowed_in": "Raman", "gruneisen_parameter": 0.89, "slope_cm-1_per_GPa": 4.4, "kinetic_energy_and_motion": "Ca 100%"}, {"frequency_cm-1": 211, "symmetry": "B3g", "allowed_in": "Raman", "gruneisen_parameter": 1.83, "slope_cm-1_per_GPa": 9.3, "kinetic_energy_and_motion": "Ca 100%; stretches Ca–P"}, {"frequency_cm-1": 243, "symmetry": "B1g", "allowed_in": "Raman", "gruneisen_parameter": 1.57, "slope_cm-1_per_GPa": 9.3, "kinetic_energy_and_motion": "Ca 100%; stretches Ca–P"}, {"frequency_cm-1": 258, "symmetry": "B1u", "allowed_in": "infrared", "gruneisen_parameter": 1.44, "slope_cm-1_per_GPa": 9.0, "kinetic_energy_and_motion": "P 90%; stretches Ca–P"}, {"frequency_cm-1": 263, "symmetry": "B3u", "allowed_in": "infrared", "gruneisen_parameter": 1.22, "slope_cm-1_per_GPa": 7.8, "kinetic_energy_and_motion": "P 91%; stretches Ca–P"}, {"frequency_cm-1": 264, "symmetry": "B2g", "allowed_in": "Raman", "gruneisen_parameter": 1.2, "slope_cm-1_per_GPa": 7.6, "kinetic_energy_and_motion": "Ca 100%; stretches Ca–P"}, {"frequency_cm-1": 264, "symmetry": "Au", "allowed_in": "neither Raman nor infrared", "gruneisen_parameter": 1.4, "slope_cm-1_per_GPa": 8.9, "kinetic_energy_and_motion": "P 90%; stretches Ca–P"}, {"frequency_cm-1": 266, "symmetry": "B2u", "allowed_in": "infrared", "gruneisen_parameter": 1.19, "slope_cm-1_per_GPa": 7.7, "kinetic_energy_and_motion": "P 94%; stretches Ca–P"}, {"frequency_cm-1": 275, "symmetry": "B3g", "allowed_in": "Raman", "gruneisen_parameter": 1.25, "slope_cm-1_per_GPa": 8.3, "kinetic_energy_and_motion": "Ca 100%; stretches Ca–P"}, {"frequency_cm-1": 283, "symmetry": "B1u", "allowed_in": "infrared", "gruneisen_parameter": 1.29, "slope_cm-1_per_GPa": 8.8, "kinetic_energy_and_motion": "P 95%; stretches Ca–P"}, {"frequency_cm-1": 289, "symmetry": "B3u", "allowed_in": "infrared", "gruneisen_parameter": 1.62, "slope_cm-1_per_GPa": 11.4, "kinetic_energy_and_motion": "P 63%, Ca 37%; stretches Ca–P"}, {"frequency_cm-1": 291, "symmetry": "B2u", "allowed_in": "infrared", "gruneisen_parameter": 1.75, "slope_cm-1_per_GPa": 12.3, "kinetic_energy_and_motion": "P 58%, Ca 42%; stretches Ca–P"}, {"frequency_cm-1": 294, "symmetry": "B1u", "allowed_in": "infrared", "gruneisen_parameter": 1.57, "slope_cm-1_per_GPa": 11.2, "kinetic_energy_and_motion": "P 60%, Ca 40%; stretches Ca–P"}, {"frequency_cm-1": 294, "symmetry": "Au", "allowed_in": "neither Raman nor infrared", "gruneisen_parameter": 1.56, "slope_cm-1_per_GPa": 11.1, "kinetic_energy_and_motion": "P 61%, Ca 39%; stretches Ca–P"}, {"frequency_cm-1": 307, "symmetry": "B3u", "allowed_in": "infrared", "gruneisen_parameter": 1.17, "slope_cm-1_per_GPa": 8.7, "kinetic_energy_and_motion": "P 83%, Ca 16%; stretches Ca–P"}, {"frequency_cm-1": 314, "symmetry": "Au", "allowed_in": "neither Raman nor infrared", "gruneisen_parameter": 1.74, "slope_cm-1_per_GPa": 13.2, "kinetic_energy_and_motion": "P 61%, Ca 39%; stretches Ca–P"}, {"frequency_cm-1": 315, "symmetry": "B2u", "allowed_in": "infrared", "gruneisen_parameter": 1.71, "slope_cm-1_per_GPa": 13.0, "kinetic_energy_and_motion": "P 60%, Ca 40%; stretches Ca–P"}], "bulk_modulus_GPa": 41, "percent_change_of_axes_for_1_percent_of_volume": {"a": 0.3, "b": 0.32, "c": 0.38}}, "structure": {"cell": {"a": 7.785, "b": 10.643, "c": 7.479}, "sites": [["Ca", "4c", 0.0385, 0.25, 0.0992], ["Ca", "8d", 0.1986, 0.0506, 0.6961], ["Bi", "4c", 0.4391, 0.25, 0.9842], ["P", "4a", 0, 0, 0]], "relaxed_in": "r²SCAN+rVV10", "starting_structure": "a calculated one from the Open Quantum Materials Database"}, "ground_state": {"method": "r²SCAN+rVV10", "program": "dft", "energy_above_hull_meV_per_atom": 0, "magnetic_order": "none"}, "notes_on_the_results": {"notes": ["A separate calculation of its harmonic spectrum, by frozen waves, found no imaginary mode at its own wavevectors."]}, "run_times": {"this_property": ["r²SCAN+rVV10 relaxation in a fixed cell, 8 runs (20 atoms, 72 k-points): from 14 s (1 step) to 25 s (3 steps) on 16 vCPUs (AMD EPYC), summing to 2.8 min.", "r²SCAN+rVV10 finite-difference Γ-point phonons with their ground state, 4 runs (20 atoms): from 4.3 min (36 k-points) to 6.0 min (150 k-points) on 16 vCPUs, summing to 22 min.", "Together these used 6.5 vCPU-hours."]}}